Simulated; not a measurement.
{"formula": "Ba2HfSe2S2", "space_group": "I4/mmm", "property": "infrared spectrum", "method": {"name": "r²SCAN+rVV10, from the harmonic vibrations at Γ and the Born charges, with the response to a field in r²SCAN", "program": "dft", "known_error": "In our tests of r²SCAN on 200 measured infrared and Raman lines of 41 crystals, half of the frequencies were within 1.6% and nine in ten within 7%, soft ones worst, but no intensity was compared with a measurement."}, "notes": ["By symmetry, the optical modes are 2A1g + 2Eg, seen in Raman spectra alone; 3A2u + 4Eu, seen in infrared spectra alone; and B2u, seen in neither.", "Only a few kinds of bond are examined in naming a mode's motion, so it may also stretch others.", "The lines are at their harmonic, transverse frequencies. Stability away from Γ wasn't calculated. Intensities are areas, averaged over directions and for a mole of the formula as it's written. A relative one has the largest as 100, and is null where symmetry forbids the line. Brackets give the direction of the field that is absorbed. Only the main shares of the kinetic energy are given.", "The values leave out spin–orbit coupling.", "The remaining notes are on the crystal's structure and ground state.", "With spin–orbit coupling a gap in r²SCAN+rVV10 is usually too narrow, so it needn't be nearer the real one than the gap without."], "caution": "The crystal's structure or ground state is in some doubt; see the notes after the results.", "values": {"infrared_active_lines": 7, "strongest_line_cm-1": 355, "its_intensity_km_per_mol": 1947, "total_intensity_km_per_mol": 4315, "highest_polar_longitudinal_frequency_cm-1": 413, "lines": [{"frequency_cm-1": 62, "symmetry": "Eg", "relative_intensity": null, "raman_active": true, "kinetic_energy": "Ba 92%"}, {"frequency_cm-1": 69, "symmetry": "Eu (⊥ c)", "relative_intensity": 6, "raman_active": false, "kinetic_energy": "Hf 66%, Ba 25%"}, {"frequency_cm-1": 75, "symmetry": "Eu (⊥ c)", "relative_intensity": 21, "raman_active": false, "kinetic_energy": "Se 69%, Ba 27%"}, {"frequency_cm-1": 94, "symmetry": "Eg", "relative_intensity": null, "raman_active": true, "kinetic_energy": "Se 92%"}, {"frequency_cm-1": 101, "symmetry": "A2u (∥ c)", "relative_intensity": 1, "raman_active": false, "kinetic_energy": "Ba 52%, Hf 44%"}, {"frequency_cm-1": 107, "symmetry": "A1g", "relative_intensity": null, "raman_active": true, "kinetic_energy": "Ba 100%"}, {"frequency_cm-1": 124, "symmetry": "Eu (⊥ c)", "relative_intensity": 54, "raman_active": false, "kinetic_energy": "S 90%"}, {"frequency_cm-1": 141, "symmetry": "A2u (∥ c)", "relative_intensity": 39, "raman_active": false, "kinetic_energy": "Se 39%, Hf 29%, S 24%"}, {"frequency_cm-1": 148, "symmetry": "B2u", "relative_intensity": null, "raman_active": false, "kinetic_energy": "S 100%"}, {"frequency_cm-1": 192, "symmetry": "A1g", "relative_intensity": null, "raman_active": true, "kinetic_energy": "Se 100%"}, {"frequency_cm-1": 202, "symmetry": "A2u (∥ c)", "relative_intensity": 0, "raman_active": false, "kinetic_energy": "S 65%, Se 35%"}, {"frequency_cm-1": 355, "symmetry": "Eu (⊥ c)", "relative_intensity": 100, "raman_active": false, "kinetic_energy": "S 95%", "motion": "stretches Hf–S"}]}, "structure": {"cell": {"a": 4.939, "c": 16.352}, "sites": [["Ba", "4e", 0, 0, 0.3611], ["Hf", "2a", 0, 0, 0], ["Se", "4e", 0, 0, 0.1644], ["S", "4c", 0, 0.5, 0]], "relaxed_in": "r²SCAN+rVV10", "starting_structure": "a calculated one from the Alexandria database"}, "ground_state": {"method": "r²SCAN+rVV10", "program": "dft", "energy_above_hull_meV_per_atom": 0, "magnetic_order": "none"}, "notes_on_the_results": {"notes": ["The Born charges, as means over directions and each element's atoms, are 2.70 for Ba, 6.71 for Hf, −2.80 for Se and −3.26 for S. A line's dipole needn't follow from the mean Born charges, since their principal values run from 5.19 to 7.47 for Hf, from −3.83 to −2.28 for Se and from −5.99 to −1.62 for S.", "The remaining notes are on the crystal's structure and ground state.", "At its size, the gap in r²SCAN+rVV10 is typically 20 to 40% too narrow, by our tests, and can be under half the real one."]}, "run_times": {"this_property": ["r²SCAN+rVV10 finite-difference Γ-point phonons with their ground state (7 atoms, 147 k-points): 34 s on 16 vCPUs (AMD EPYC).", "r²SCAN DFPT permittivity and Born charges with their ground state (7 atoms, 147 k-points, further k-points of its own for the field's response): 23 s on 16 vCPUs (AMD EPYC).", "Together these used 15 vCPU-minutes."]}}